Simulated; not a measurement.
{"material": "amorphous Nb₃₉Si₃₇Ge₂₄ oxide", "nominal_atomic_percent": {"Ge": 7.51, "Nb": 12.21, "O": 68.7, "Si": 11.58}, "how_its_cells_were_made": "The learned potential PET-MAD-S 1.6 cooled 6 melts of about 98 atoms (starting temperature 3600 to 4100 K) at 80 to 91 K/ps, with its pressure corrected to DFT's, to 45% of their starting temperature, and then to 300 K in a few ps. VASP, in r²SCAN+rVV10 without spin, then relaxed each glass's atoms and volume at 0 K. Springs kept the hot anions from pairing. So fast a quench leaves more disorder than a real glass has, and the composition may really crystallise or unmix.", "cell": "Number 2 of 6. One cell's values scatter about the glass's.", "atoms_in_the_cell": {"Ge": 7, "Nb": 12, "O": 66, "Si": 11}, "structure": {"method": "A learned potential's quench, last relaxed in r²SCAN+rVV10 by our DFT code.", "cubic_cell_side_angstrom": 11.403, "positions_angstrom": {"Ge": [[11.28, 2.38, 6.07], [6.4, 0.19, 6.69], [6.34, 3.41, 10.97], [1.02, 5.24, 6.82], [7.45, 5.94, 9.82], [3.94, 4.29, 6.55], [7.89, 5.19, 6.85]], "Nb": [[1.53, 2.25, 2.84], [10.68, 10.84, 8.15], [7.97, 2.2, 5.08], [9.37, 2.2, 1.74], [5.11, 10.15, 10.66], [0.24, 5.3, 1.12], [5.91, 7.85, 2.12], [7.77, 0.61, 9.98], [8.74, 5.59, 1.82], [1.4, 10.18, 2.76], [10.15, 6.37, 4.56], [4.36, 1.89, 4.75]], "O": [[10.59, 5.34, 2.98], [0.42, 9.68, 1.47], [4.85, 4.38, 8.01], [10.01, 6.45, 0.79], [6.03, 2.64, 1.08], [0.24, 10.53, 4.23], [0.39, 5.74, 5.3], [7.15, 2.43, 9.8], [7.43, 3.88, 5.86], [4.78, 4.07, 10.55], [5.46, 9.24, 0.8], [6.51, 10.61, 5.22], [5.35, 4.69, 2.61], [8.46, 6.35, 3.53], [3.18, 10.18, 10.43], [6.84, 9.22, 3.03], [8.17, 4.95, 8.56], [5.22, 9.15, 9.09], [1.66, 8.02, 9.93], [11.24, 0.95, 7.06], [2.73, 5.5, 6.63], [4.8, 10.99, 7.25], [4.9, 4.64, 5.13], [0.55, 3.59, 7.14], [9.55, 0.54, 9.24], [7.1, 0.21, 8.29], [5.97, 1.75, 6.02], [2.92, 9.23, 7.94], [7.19, 6.8, 1.34], [0.87, 2.25, 4.59], [5.81, 0.41, 10.77], [0.86, 5.58, 10.77], [0.71, 6.22, 8.24], [5.56, 6.97, 3.8], [9.95, 3.96, 1.03], [9.73, 9.36, 8.98], [8.63, 1.21, 0.36], [7.6, 8.28, 5.38], [9.76, 2.93, 5.42], [5.16, 8.44, 6.61], [2.06, 0.53, 2.27], [8.28, 7.41, 10.11], [0.89, 10.44, 9.03], [8.28, 0.82, 6.17], [5.74, 6.3, 9.59], [1.42, 6.61, 1.82], [7.54, 9.98, 10.29], [10.62, 8.16, 4.47], [3.3, 2.72, 3.3], [3.36, 2.68, 6.2], [3.11, 5.86, 9.47], [8.62, 1.56, 3.36], [7.88, 3.82, 2.41], [3.8, 0.28, 4.55], [6.58, 6.33, 6.8], [1.23, 3.78, 1.7], [9.31, 5.95, 6.2], [11.07, 1.68, 2.07], [6.13, 2.37, 3.71], [7.48, 8.6, 7.92], [8.99, 10.17, 4.23], [10.41, 9.88, 6.5], [3.16, 6.0, 3.64], [4.1, 7.22, 1.6], [2.51, 8.64, 3.11], [7.5, 4.8, 11.2]], "Si": [[4.57, 5.19, 9.4], [8.25, 8.85, 9.33], [10.39, 9.73, 4.9], [4.49, 9.47, 7.65], [2.15, 9.46, 9.37], [6.29, 3.39, 2.48], [1.6, 6.44, 9.58], [2.78, 7.14, 2.53], [4.72, 5.58, 3.83], [6.7, 7.92, 6.68], [7.49, 9.61, 4.46]]}}, "density": {"method": "The volume that VASP's r²SCAN+rVV10 gave after the learned potential's quench.", "known_error": "It was 4% from the measured density (root mean square) in 45 oxide glasses and dense films.", "g_per_cm3": 3.35}, "thermal_conductivity": {"method": "Calculated by the harmonic theory of Allen and Feldman, in r²SCAN+rVV10 without spin, by our plane-wave PAW DFT code. That relaxed the cell's atoms again at its volume, to 0.003 eV/Å, and found its force constants by perturbation theory, at 500 eV and Γ. They were interpolated to 4×4×4 wavevectors, with the long-ranged forces of the Born charges. A mode's diffusivity sums its couplings to the others by the heat flux, and we gave that sum's delta function a Gaussian's standard deviation of 1.3 meV, which is four spacings of the lower half of the modes. The modes have Bose–Einstein statistics, and the structure is frozen at every temperature. Anharmonicity, the long free paths of sound waves, any electrons' heat and a film's interfaces are left out.", "known_error": "It usually reads low, and it failed its check on films. For about 55 bulk oxide glasses at room temperature, it gave a median 0.8 of the measured value, and 0.65 to 1.1 for eight in ten. About a quarter of those were measured as diffusivities, which we multiplied by our own heat capacities. For 19 oxide and nitride films the median was 0.8 too, but that range was 0.5 to 1.6, and it predicted the changes between one laboratory's films no better than assuming none. In–Zn and In–Ga–Zn oxides read 0.45 to 0.75, and no oxide of Hf or Zr could be checked. Other temperatures are nearly unchecked, and the cold values can be much lower still, as Si₃N₄'s was at 100 K.", "at_300_k_w_per_m_k": 0.632, "along_x_y_and_z_at_300_k_w_per_m_k": [0.694, 0.585, 0.618], "by_temperature_w_per_m_k": {"100 K": 0.354, "150 K": 0.467, "200 K": 0.541, "250 K": 0.593, "300 K": 0.632, "400 K": 0.686, "500 K": 0.719, "600 K": 0.741}}, "dielectric_response": {"method": "Perturbation theory in r²SCAN+rVV10 by our DFT code, on a shifted 2×2×2 mesh, with the ions' part from the harmonic modes at Γ. One soft mode can dominate that part in a cell.", "known_error": "These weren't themselves checked against measurements. In 356 oxide cells both constants were a median 2% above those of a method in VASP, whose static constant erred by about 25% against measured oxides. That one was 1.6 to 1.8 times too high for five of nine films with much La or Zr, and only 0.4 to 0.6 of the four highest measured constants, those of Nb₂O₅, SrTa₂O₆, LaLuO₃ and a bismuth borate.", "electronic_dielectric_constant": 3.06, "static_dielectric_constant": 8.76, "mean_born_charges_e": {"Ge": 3.61, "Nb": 5.36, "O": -1.97, "Si": 3.66}}, "run_times": ["r²SCAN+rVV10 relaxation, perturbation theory with a field and Allen–Feldman sums in our DFT code (96 atoms): 436 s on 16 vCPUs (AMD EPYC)."]}